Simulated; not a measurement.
{"formula": "Sc8Ru2Pt", "space_group": "Imm2", "property": "Bader charges", "method": {"name": "r²SCAN, with Bader's analysis of the density", "program": "our DFT code", "known_error": "In our tests on over 100 crystals, our DFT code's and VASP's mean charges of an element differed by 0.01 e in the median, and by about 0.3 e at most, in perchlorates, where our DFT code's match a calculation with all the electrons."}, "notes": ["Sites are numbered by element in the order of the structure's list, and are given only where an element's atoms differ by 0.05 e or more.", "A Bader charge is not an oxidation state: in a salt it's usually smaller, and in an alloy it also counts how the atoms share the space.", "Our own script averages the atoms' charges, and gives any maximum of the density on a bond between two like atoms of a non-metal or metalloid to those atoms.", "Electrons between the atoms, as in an electride, count as an atom's unless the density has a maximum there.", "The values leave out spin–orbit coupling."], "structure": {"cell": {"a": 4.728, "b": 14.651, "c": 6.421}, "sites": [["Sc", "2a", 0, 0, 0], ["Sc", "2b", 0, 0.5, 0.1977], ["Sc", "4d", 0, 0.1587, 0.6263], ["Sc", "4d", 0, 0.2085, 0.091], ["Sc", "4d", 0, 0.3908, 0.777], ["Ru", "4d", 0, 0.3301, 0.3938], ["Pt", "2a", 0, 0, 0.4084]], "relaxed_in": "r²SCAN", "starting_structure": "a calculated one from the Alexandria database"}, "values": {"mean_charges_e": {"Sc": 1.31, "Ru": -3.53, "Pt": -3.43}, "charges_of_unlike_sites_e": {"Sc1": 1.31, "Sc2": 1.38, "Sc3": 1.39, "Sc4": 1.19, "Sc5": 1.32}, "mean_basin_volumes_Å3": {"Sc": 13.1, "Ru": 39.4, "Pt": 38.8}}, "ground_state": {"method": "r²SCAN", "program": "our DFT code", "energy_above_hull_meV_per_atom": 26, "magnetic_order": "none"}, "run_times": {"this_property": ["Our DFT code, r²SCAN single point with Bader charges (11 atoms, 384 k-points): 54 s on 4 vCPUs (AMD EPYC)."]}}